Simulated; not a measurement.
{"formula": "LuMnO3", "space_group": "P6_3cm", "property": "the elastic constants, and the bulk, shear and Young's moduli", "method": {"name": "small strains, starting from the crystal as relaxed in BEEF-vdW", "program": "VASP 6.6.1", "run_in": "BEEF-vdW", "as_run": ["VASP strained the relaxed crystal, in BEEF-vdW."], "in_general": "The cell is strained slightly along each independent direction, its atoms are relaxed, and the elastic constants are read from the stresses, in the ground state's own method and magnetic order. The moduli are Hill's means for a dense polycrystal at 0 K. They say how a perfect crystal gives at first, and nothing of when it yields or breaks. Our DFT code, VASP or ABINIT gives the forces and stresses, and our own scripts fit the constants to them. Outside our DFT code they also relax the atoms, and they correct VASP's stress for its cutoff."}, "notes": ["VASP strained the relaxed crystal, in BEEF-vdW."], "values": {"bulk_modulus_in_GPa": 152, "shear_modulus_in_GPa": 73, "Young's_modulus_in_GPa": 188}, "structure": {"cell": {"a": 6.1, "c": 11.508}, "sites": [["Lu", "2a", 0, 0, 0], ["Lu", "4b", "1/3", "2/3", 0.0462], ["Mn", "6c", 0.3337, 0, 0.2764], ["O", "2a", 0, 0, 0.3017], ["O", "4b", "1/3", "2/3", 0.255], ["O", "6c", 0.305, 0, 0.112], ["O", "6c", 0.3615, 0, 0.4401]], "relaxed_in": "BEEF-vdW", "starting_structure": "a measured one from the Crystallography Open Database"}, "notes_on_the_results": {"notes": ["Elastic constants in GPa (atoms relaxed under strains of about 1%, x along a and y in the plane of a and b, averaged over magnetic domains): C₁₁ = 212, C₁₂ = 102, C₁₃ = 115, C₃₃ = 311, C₄₄ = 93.2.", "A polycrystal, by Hill's mean: bulk modulus 152 GPa, shear modulus 72.8 GPa, Young's modulus 188 GPa, Poisson's ratio 0.29."], "on_the_method": {"caveats": ["Its ground state is ferrimagnetic by opposed spins, unequal in size or number, on sites that are all alike in the starting structure."]}}, "run_times": {"this_calculation": ["The learned potential PET-OMat, finite-difference Hessian to precondition DFT's relaxation, 7 runs (30 atoms): 14 to 19 s each on 4 vCPUs (AMD EPYC), summing to 2.0 min.", "VASP, BEEF-vdW relaxation in a fixed cell for the elastic constants, 7 runs (30 atoms, 144 k-points, spin-polarised): from 45 min (2 steps) to 2.9 h (6 steps) on 32 vCPUs (AMD EPYC), summing to 13 h.", "Together these used 413 vCPU-hours."]}}